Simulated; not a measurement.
{"formula": "Ca2Fe9O13", "space_group": "C2/m", "property": "magnetic moments under pressure", "method": {"name": "r²SCAN+U (U = 2.5 eV on Fe), from cells of slightly less and more volume with the shape and atoms relaxed, at 0 K", "program": "dft", "known_error": "In our tests of r²SCAN on three strongly magnetic metals, the net moment's fall with pressure was within 12% of the measured one in two of them, but three times too small in YFe₂, and in 29 crystals whose d ln m/d ln V was 1 or more, another meta-GGA found no magnetic order in half, and typically differed by a factor of two in the rest."}, "notes": ["The remaining notes are on the crystal's structure and ground state.", "r²SCAN+U can choose the wrong magnetic order, or give one to a crystal that really has none."], "caution": "Some of these results are doubtful; see the notes after them.", "structure": {"cell": {"a": 10.231, "b": 3.026, "c": 16.728, "beta": 98.71}, "sites": [["Ca", "4i", 0.2765, 0, 0.2719], ["Fe", "2a", 0, 0, 0], ["Fe", "4i", 0.1488, 0, 0.5391], ["Fe", "4i", 0.2569, 0, 0.9176], ["Fe", "4i", 0.4431, 0, 0.6221], ["Fe", "4i", 0.5011, 0, 0.8313], ["O", "2d", 0, 0.5, 0.5], ["O", "4i", 0.0797, 0, 0.6434], ["O", "4i", 0.1012, 0, 0.1131], ["O", "4i", 0.1355, 0, 0.8171], ["O", "4i", 0.1901, 0, 0.4219], ["O", "4i", 0.3774, 0, 0.0294], ["O", "4i", 0.392, 0, 0.7275]], "relaxed_in": "r²SCAN+U (U = 2.5 eV on Fe)", "starting_structure": "a calculated one from the Materials Project"}, "values": {"log_moment_slope_with_log_volume": 0.12, "hydrostatic_bulk_modulus_GPa": 164}, "ground_state": {"method": "r²SCAN+U", "program": "dft", "energy_above_hull_meV_per_atom": 27, "magnetic_order": "antiferromagnetic", "kind_of_order_is_decided_in_this_method": false}, "notes_on_the_results": {"notes": ["With 2% less and more volume (steps of 0.02 in ln V), and the shape and atoms relaxed, in the same magnetic order, the pressure changes by +3.43 and −3.13 GPa, which is a bulk modulus of 164 GPa. Each 1% of volume changes a by 0.34%, b by 0.30% and c by 0.37%, and the angles too.", "The integral of the spin density's size, which is 1.55 μB per atom, changes by −0.25% when squeezed and by +0.23% when stretched, so d ln m/d ln V is 0.12.", "Its elastic constants didn't settle whether the structure is mechanically stable, and these results are for it with its symmetry kept.", "The remaining notes are on the crystal's structure and ground state.", "Started from a learned potential's guess instead, DFT relaxes the crystal into another form, with space group C2/m and 10.59 Å³ per atom, which is 8 meV per atom lower.", "Another structure of this formula, one from the Materials Project in space group C2/m too, with much the same sites, lies 8 meV per atom below the crystal.", "The lowest calculated mixture of competing phases rests on the fitted energy of Fe, with which that metal's compounds are usually off by 0.1 eV for each of its atoms, and seldom by over 0.3. Alloys and other metal-rich compounds of Fe are left out in r²SCAN+U, and one of them might lower the mixture.", "The magnetic order is undecided, since the lowest states are too close to rank with confidence.", "The gap depends on the order: in r²SCAN+U and on the same k-points, another state, with a net moment of 6.0 μB per formula unit, has a gap of 0.24 eV.", "The crystal comes out as a metal with its U, which suits insulators: a U favours moments, and an order of charges or orbitals that would open a gap can be missed."]}, "run_times": {"this_property": ["r²SCAN+U relaxation in a fixed cell, 7 runs (48 atoms, 192 k-points, spin-polarised): from 2.7 min (2 steps) to 8.6 min (7 steps) on 16 vCPUs (AMD EPYC), summing to 44 min."]}}